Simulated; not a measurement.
{"formula": "YSc2MgPt4", "space_group": "R-3m", "property": "electric field gradients and quadrupole couplings", "method": {"name": "r²SCAN", "program": "dft", "known_error": "These runs use's own PAW data, which differ from the ground state's."}, "notes": ["The gradients are for atoms at rest. Vzz is the tensor's principal value of largest size. A coupling is the size of eQVzz/h, for the isotope's tabulated quadrupole moment Q (Stone, IAEA, INDC(NDS)-0833, 2021). A site's number counts its element's sites in the structure's order.", "Spin–orbit coupling is left out, which can move the gradients at and beside Pt. In our tests it moved some heavy elements' by next to nothing, and Bi's in Bi₂Se₃ by over half."], "caution": "Some of these results are doubtful; see the notes after them.", "structure": {"cell": {"a": 4.596, "c": 23.973}, "sites": [["Y", "3a", 0, 0, 0], ["Sc", "6c", 0, 0, 0.2426], ["Mg", "3b", 0, 0, 0.5], ["Pt", "6c", 0, 0, 0.1256], ["Pt", "6c", 0, 0, 0.3885]], "relaxed_in": "r²SCAN", "starting_structure": "a calculated one from the Alexandria database"}, "values": {"sites": {"Y": {"Vzz_1e21_V_per_m2": -2.06, "asymmetry": 0.0}, "Sc": {"Vzz_1e21_V_per_m2": 2.99, "asymmetry": 0.0, "isotope": "45Sc", "quadrupole_coupling_size_MHz": 15.9, "highest_NQR_line_MHz": 3.41}, "Mg": {"Vzz_1e21_V_per_m2": -0.91, "asymmetry": 0.0, "isotope": "25Mg", "quadrupole_coupling_size_MHz": 4.39, "highest_NQR_line_MHz": 1.32}, "Pt1": {"Vzz_1e21_V_per_m2": 5.34, "asymmetry": 0.0, "Vzz_axis": "along c (along its bonds to Sc and Y)"}, "Pt2": {"Vzz_1e21_V_per_m2": -5.37, "asymmetry": 0.0, "Vzz_axis": "along c (towards a neighbouring Mg)"}}}, "ground_state": {"method": "r²SCAN", "program": "dft", "energy_above_hull_meV_per_atom": 57, "magnetic_order": "none"}, "notes_on_the_results": {"notes": ["At Pt1, a coarser mesh of k-points changes the gradient by 5%.", "By Löwdin's projections in the DFT code, Pt1's d orbitals hold 9.15 electrons, and dxy + dx²−y² − (dxz + dyz)/2 − dz² is +0.04, with z along the axis of Vzz; Pt2's d orbitals hold 9.12 electrons, and dxy + dx²−y² − (dxz + dyz)/2 − dz² is −0.07, with z along the axis of Vzz. These counts move charge from anions to cations, so they compare only between sites with like neighbours, and to about 0.03 electron. A positive imbalance makes Vzz more positive, but uneven p orbitals, which aren't counted, often outweigh it.", "The gradient at Pt1 and Pt2 is what is left of large parts that cancel.", "At Y, Sc and Mg, a coarser mesh of k-points may change the gradient by up to a quarter, or by 0.04 × 10²¹ V/m² where it is small.", "We haven't compared a gradient at Pt1 and Pt2 with measurement, so the known error doesn't cover it."]}, "run_times": {"this_property": ["r²SCAN single point with electric field gradients (8 atoms, 2,916 k-points): 71 s on 4 vCPUs (Intel Xeon).", "r²SCAN single point with electric field gradients on a coarser k-mesh as a check (8 atoms, 1,372 k-points): 31 s on 4 vCPUs (Intel Xeon).", "r²SCAN single point (8 atoms, 784 k-points): 12 s on 4 vCPUs (AMD EPYC).", "Together these used 7.6 vCPU-minutes."]}}